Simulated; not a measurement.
{"formula": "Sc4FeAg", "space_group": "C2/c", "property": "electric field gradients and quadrupole couplings", "method": {"name": "r²SCAN", "program": "dft", "known_error": "In our tests on 74 crystals, none a known magnet or with a U, 83 quadrupole couplings lay typically 10% from the measured ones, but small ones can be far off, and in four salts with nearly degenerate d orbitals Fe's Mössbauer splittings were mostly 1.6 to 3 times too large."}, "notes": ["The gradients are for atoms at rest. Vzz is the tensor's principal value of largest size. A coupling is the size of eQVzz/h, for the isotope's tabulated quadrupole moment Q (Stone, IAEA, INDC(NDS)-0833, 2021). A site's number counts its element's sites in the structure's order.", "The gradients are those of the magnetic state, whose order, uneven filling of the orbitals or slight distortion can give a site a gradient or an asymmetry that the structure's symmetry forbids. Where it makes a site's atoms differ, the largest is given. An NQR line leaves out the hyperfine field of that order, which would split it.", "The remaining notes are on the crystal's structure and ground state.", "r²SCAN puts the magnetic metals Cr, Fe and Co too low in energy beside many of their compounds, so one that has been made can seem unstable, most of all where that element is among its competing phases.", "r²SCAN can give a metal moments that are too large, or that the real one lacks, and can choose the wrong order."], "caution": "Some of these results are doubtful; see the notes after them.", "structure": {"cell": {"a": 8.048, "b": 11.717, "c": 5.576, "beta": 106.94}, "sites": [["Sc", "8f", 0.1019, 0.1742, 0.0457], ["Sc", "8f", 0.2169, 0.4204, 0.3914], ["Fe", "4e", 0, 0.0011, 0.25], ["Ag", "4e", 0, 0.6251, 0.25]], "relaxed_in": "r²SCAN", "starting_structure": "a calculated one from the Alexandria database"}, "values": {"sites": {"Sc1": {"Vzz_1e21_V_per_m2": -1.37, "asymmetry": 0.96, "Vzz_axis": "towards a neighbouring Ag", "isotope": "45Sc", "quadrupole_coupling_size_MHz": 7.3, "highest_NQR_line_MHz": 1.41}, "Sc2": {"Vzz_1e21_V_per_m2": 1.86, "asymmetry": 0.7, "Vzz_axis": "at 89° to its shortest bond (to Fe)", "isotope": "45Sc", "quadrupole_coupling_size_MHz": 9.88, "highest_NQR_line_MHz": 2.01}, "Fe": {"Vzz_1e21_V_per_m2": -4.52, "asymmetry": 0.02}, "Ag": {"Vzz_1e21_V_per_m2": 6.88, "asymmetry": 0.89}}}, "ground_state": {"method": "r²SCAN", "program": "dft", "energy_above_hull_meV_per_atom": 69, "magnetic_order": "antiferromagnetic"}, "notes_on_the_results": {"notes": ["At Fe and Ag, a coarser mesh of k-points may change the gradient by up to a quarter, or by 0.04 × 10²¹ V/m² where it is small.", "Where the asymmetry is near 1, Vzz's sign and axis say little."]}, "run_times": {"this_property": ["r²SCAN single point with electric field gradients, 2 runs (24 atoms, spin-polarised): 2.2 min (198 k-points) and 3.5 min (400 k-points) on 16 vCPUs (AMD EPYC)."]}}